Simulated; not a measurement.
{"formula": "Nd3CuSiS7", "space_group": "P6_3", "property": "dielectric response", "method": {"name": "r²SCAN perturbation theory, at 0 K", "program": "our DFT code", "known_error": "In our tests against measurements, in r²SCAN, electronic permittivities over 5, in transition metals' compounds, were typically 16% too high (12 crystals), and static ones under 20 in those compounds were 13% off (10, mostly measured at room temperature), but no tested crystal had 4f in the core without being an oxide."}, "notes": ["Our six compounds of Cu had electronic permittivities 15 to 38% too high.", "The indices and the reflectance, at normal incidence, hold well below the gap and above the vibrations, and the polarisability is by Clausius and Mossotti's relation. A single permittivity is a mean over directions, and the single index and the reflectance follow from the mean electronic permittivity. The principal indices are listed lowest first, and the birefringence is their spread.", "Tensors have x along a and y in the plane of a and b, and a Born tensor is that of the atom at its site's listed position, with a row for each direction of the field. An element's sites are numbered in the structure's order.", "The listed frequencies are harmonic, at Γ and transverse, with each degenerate set given once. Stability away from Γ wasn't calculated.", "The static permittivity is for a cell that keeps its shape, so it leaves out any part from a piezoelectric strain.", "The remaining notes are on the crystal's structure and ground state.", "Nd is calculated as trivalent, with its 4f electrons held in the core, so their moment and levels are left out. Its PAW file is pslibrary's, regenerated with an added f projector that was set by agreement with VASP.", "r²SCAN puts Cu's and Ag's filled d levels too high, so such a compound's gap is typically 0.6 to 1.1 eV too narrow, and can close."], "values": {"static_permittivity": 14.4, "electronic_permittivity": 6.78, "ionic_permittivity": 7.62, "refractive_index": 2.6, "principal_refractive_indices": [2.556, 2.628, 2.628], "birefringence": 0.072, "reflectance_below_the_gap": 0.198, "electronic_polarisability_Å3_per_formula_unit": 40.9, "static_permittivity_tensor": [[13.9, 0, 0], [0, 13.9, 0], [0, 0, 15.4]], "electronic_permittivity_tensor": [[6.91, 0, 0], [0, 6.91, 0], [0, 0, 6.53]], "born_charges_e": [{"site": "Nd", "mean": 4.08, "tensor": [[3.41, -0.24, -0.33], [-0.15, 5.06, -0.55], [-0.21, -0.13, 3.77]]}, {"site": "Cu", "mean": 0.25, "tensor": [[0.14, -0.01, 0], [0.01, 0.14, 0], [0, 0, 0.48]]}, {"site": "Si", "mean": 2.92, "tensor": [[2.7, 0.25, 0], [-0.25, 2.7, 0], [0, 0, 3.37]]}, {"site": "S1", "mean": -2.11, "tensor": [[-1.85, -0.05, 0], [0.05, -1.85, 0], [0, 0, -2.65]]}, {"site": "S2", "mean": -2.28, "tensor": [[-2.76, -0.2, -0.05], [-0.3, -1.55, 0.1], [0.04, 0.1, -2.54]]}, {"site": "S3", "mean": -2.15, "tensor": [[-2.62, 0.16, 0.02], [0.3, -2.2, 0.28], [-0.09, 0.19, -1.63]]}], "infrared_active_frequencies_cm-1": [54, 75, 80, 109, 129, 139, 141, 159, 174, 179, 191, 216, 228, 244, 258, 287, 299, 309, 319, 398, 497, 548], "permittivity_that_each_adds": [0.42, 0.35, 0.06, 0.16, 0.11, 0.22, 2.28, 0.1, 0.12, 1.59, 0.06, 0.01, 0.09, 0.02, 1.51, 0.08, 0.01, 0.04, 0.0, 0.0, 0.26, 0.13], "other_optical_frequencies_cm-1": [83, 89, 90, 95, 97, 113, 118, 132, 149, 167, 177, 210, 219, 226, 248, 266, 267, 289, 292, 302, 317, 396, 515, 554], "highest_polar_longitudinal_frequency_cm-1": 567}, "structure": {"cell": {"a": 10.19, "c": 5.782}, "sites": [["Nd", "6c", 0.1246, 0.357, 0], ["Cu", "2a", 0, 0, 0.4748], ["Si", "2b", "1/3", "2/3", 0.5871], ["S", "2b", "1/3", "2/3", 0.2238], ["S", "6c", 0.087, 0.2506, 0.4844], ["S", "6c", 0.113, 0.5881, 0.7292]], "relaxed_in": "r²SCAN", "starting_structure": "a calculated one from the Materials Project"}, "ground_state": {"method": "r²SCAN", "program": "our DFT code", "energy_above_hull_meV_per_atom": 0, "magnetic_order_without_4f_moments": "none"}, "notes_on_the_results": {"notes": ["Of the 7.62 that the ions add to the mean permittivity, 2.28 comes from the vibration at 141 cm⁻¹ (kinetic energy 49% S, 35% Nd and 14% Si), 1.59 from that at 179 cm⁻¹ (67% S and 24% Nd) and 1.51 from that at 258 cm⁻¹ (83% S). The lowest vibration that adds 0.1 or more is at 54 cm⁻¹ (81% Nd and 14% S), and adds 0.42. The polar vibrations' mean frequency, weighted by what each adds and taken over inverse squares, is 130 cm⁻¹.", "The lowest optical vibration's kinetic energy is 81% Nd and 14% S, and the highest one's 63% Si and 37% S."]}, "run_times": {"this_property": ["Our DFT code, r²SCAN DFPT Γ-point phonons, permittivity and Born charges with their ground state (24 atoms, 45 k-points, 288-point k-mesh for the field's response in a reduced basis): 25 min on 16 vCPUs (AMD EPYC)."]}}